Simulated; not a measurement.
{"reaction": "[WO₂(OH)₂(H₂O)₂] + C₆H₆O ⇌ [WO₂(C₆H₅O)(OH)(H₂O)₂] + H₂O", "what": "Exchange of hydroxide, oxide or water for C₆H₆O, to give W(VI) with 1 × phenolate, at a net charge of 0", "ligand": {"name": "phenolate", "as_a_neutral_molecule": "C₆H₆O", "SMILES_without_its_movable_protons,_and_with_its_donors_numbered": "[O-:1]c1ccccc1"}, "about": "An equilibrium in water at 25 °C and infinite dilution, of the sort that decides what wet etches, cleans and polishes dissolve and keep in solution. A complex here has one central atom, and is given in its lowest form found, with whatever number of bound waters that has. Ions and ligands are crossed to fill series, so many of these species would really precipitate, polymerise or react further, or form too slowly to be seen, and none of that is considered.", "series": ["Exchange of hydroxide, oxide or water for C₆H₆O, to give M(VI) with 1 × phenolate, at a net charge of 0", "Exchange of hydroxide, oxide or water for L, with a charge of 0, to give W(VI) with 1 × L, at a net charge of 0", "Exchange of hydroxide, oxide or water for C₆H₆O, to give W(VI) with n × phenolate, at a net charge of 0", "Exchange of hydroxide, oxide or water for C₆H₆O, to give W(VI) with 1 × phenolate, at a net charge of q"], "method": {"solvent": "There are two models of the water, both inside a continuum. The fuller one gives each solute 12 explicit outer waters, beyond any that are bound to its centre. The other has no outer waters. The continuum has no hydrogen bonds, and hydrates small or highly charged ions too weakly, so without outer waters a reaction that neutralises charge is often too favourable by many powers of ten.", "structures": "The learned potential OrbMol-v2, with a cheap continuum and corrections from DFT, searched the number of bound waters, the donors, the protons' places, the shape and the conformation. The lowest forms were then relaxed in B3LYP-D4 by PySCF, in C-PCM water with SMD's radii, with def2-SVP on H to F, def2-TZVP on heavier atoms (less the main groups' f functions), and diffuse functions on N, chalcogens and halogens. They were ranked by their free energy in ωB97M-V, the main method, less 8 kJ/mol for each bound water, which is our estimate of its gain from outer waters. The lowest was given outer waters, as were any close second and any likely form with one or two more bound waters, which may last only among outer ones. The lowest of those was then taken, by that method and the potential's vibrations, or by DFT's own where those were in doubt. It's used in every method. The model with no outer waters uses the form from which that cluster was begun, which needn't be its own lowest. Except under its clusters, a species is described below as it is with no outer waters.", "outer_waters": "The learned potential searched about 250 arrangements of the outer waters on that form, and B3LYP-D4 relaxed the whole of the likeliest cluster in which the solute keeps its protons and ligands. Its vibrations are from one-sided differences of DFT's forces, less the potential's estimate of their anharmonic error. A solute X has the chemical potential of X(H₂O)₁₂, less that of (H₂O)₁₂ at a twelfth of the liquid's concentration. One minimum so stands for the liquid's many arrangements. Bound waters may come off as it relaxes, which leaves more than 12 outer ones, and those further ones are subtracted at water's own chemical potential. The solute's conformation isn't searched again among the waters, so it may keep an inner hydrogen bond that they would really open. A free ligand, or an ion with only water's ligands, usually has the mean of two or three independent searches. Any CCSD(T) value with outer waters is ωB97M-V's, plus what CCSD(T) changes in the reaction without them, in which each proton is for this counted as H₃O⁺ less H₂O. There is none if a species has another form among the waters.", "free_energies": "All methods share the terms for nuclear motion: a rigid rotor with B3LYP-D4's unscaled harmonic vibrations, from differences of its forces, with Grimme's free-rotor entropy for modes under about 100 cm⁻¹. Small imaginary wavenumbers, which waters' nearly free turns often give, count as real. The terms include the spin's multiplicity and the symmetry number, which for a complex and its clusters is that of its donors on the nearest ideal polyhedron, halved if it's chiral and its ligand isn't. A linear complex has the whole molecule's, if that is larger. Other forms, conformers and orbital degeneracy aren't counted. Solutes are at 1 mol/L, and water is the pure liquid.", "stand_ins": "So it searched again, with a closed-shell element standing in for the centre, for the outer waters of [WO₂(OH)₂(H₂O)₂], and for the outer waters of [WO₂(C₆H₅O)(OH)(H₂O)₂]. DFT relaxed both results with the real element, and the second was taken if it was clearly lower or a new form.", "energies": "Final energies are single points by PySCF, in the def2-TZVPD basis with density fitting, in SMD's continuum of water at 25 °C, with SMD18's radii for Br and I and at least 2 Å for each metal. Elements past Kr have def2's scalar-relativistic core potentials, and there is no other relativity, no spin–orbit coupling and no counterpoise correction. The second continuum is C-PCM, with 1.2 times the van der Waals radii (1.32 Å for H, and at least 2.4 Å for metals) and no surface tensions. The values in a vacuum are on the same structures. There most ions with two or more negative charges don't bind their last electrons, which only the basis holds in. CCSD(T) is a composite estimate of its basis limit in a vacuum, with ωB97M-V's solvation energy added: Hartree–Fock in quadruple zeta, MP2's correlation extrapolated from triple and quadruple zeta (both by PySCF), and Psi4's DLPNO-CCSD(T) less its local MP2 in triple zeta, with its normal cut-offs, but for a tight one on pairs and looser ones on triples. The bases are jun-cc-pV(n+d)Z for H, B to F and Al to Cl, cc-pwCVnZ for the d block, and aug-cc-pwCVnZ less its highest diffuse shell for the heavier p block, with core potentials from Cu on. The d block's outer cores and the heavier p block's d shells are correlated, and other cores are frozen. On 14 small reactions of ours, the local approximation was 0.014 eV (0.6% of their mean size) from canonical CCSD(T) on average, and at most 0.04 eV (3%), and bound every complex a little too weakly. The local approximation can err more for a metal's oxo ions than for other species. On seven such reactions it was within 0.04 eV of canonical CCSD(T) for four, and off by 1.0, 2.2 and 2.3 powers of ten for the rest, the last being for HMnO₄'s pKa with no outer waters, which it puts at −2.0 against the canonical −4.3 (about 50% off).", "water": "With outer waters, a water molecule's chemical potential is the step from (H₂O)₁₂ to (H₂O)₁₃, by the means of about 16 searches of each. Without them, it's that of one molecule in the continuum, at 55.34 mol/L.", "properties": "Charges, spins and Wiberg's bond orders are of ωB97M-V's orbitals in SMD, in intrinsic atomic orbitals that are built on the free atoms' Hartree–Fock orbitals. The frontier levels are that calculation's too, where the lowest empty one is often a diffuse state, and the dipole is about the centre of mass.", "tests": "Of 464 species that were searched again with twice the starts, 13 came out over 14 kJ/mol lower with outer waters, which is 2.5 powers of ten in a constant, and 13 as much higher. The largest fall was 25 kJ/mol. Of 925 searches of outer waters on ions that had several, 1 ended over 25 kJ/mol above their middle one, or the lower of two. Such a stray is left out, but wouldn't be noticed in a complex with a ligand, which nearly always has only one. In 189 reactions with no outer waters, ωB97M-V/def2-QZVPPD was 2.9 kJ/mol from the main method on average (4.2% of their free energies' mean size). In 189 reactions with no outer waters, ωB97M-V by Psi4 was 0.9 kJ/mol from the main method on average (1.3% of their free energies' mean size).", "runs": "The runs below include those on rival forms, whose warnings needn't apply to the forms that are used."}, "results": [{"model": "with 12 outer waters", "equation": "[WO₂(OH)₂(H₂O)₂] + C₆H₆O ⇌ [WO₂(C₆H₅O)(OH)(H₂O)₂] + H₂O", "known_error": "We found too few measured constants of this sort to check it. As a rough guide, this is the check of our binding constants. Against 553 binding constants that were measured, or follow from measured constants, ωB97M-V's values with 12 outer waters were 2.5 powers of ten off on average (50% of their mean size), with a mean error of +1.8.", "scatter": "Independent searches of one solute's outer waters scatter by about 6 kJ/mol, which here is a standard deviation of about 1.3 in the value.", "log₁₀ K of exchange": {"ωB97M-V": 1.5, "PBE0-D3(BJ)": 1.2, "r²SCAN-D4": 0.6, "CCSD(T)": 2.0}, "agreement": "The 4 methods agree in sign, and span 1.4, or 93% of ωB97M-V's value. They share the structures and the model of the water, whose errors aren't in that spread."}, {"model": "with no outer waters", "equation": "[WO₂(OH)₂(H₂O)₂] + C₆H₆O ⇌ [WO₂(C₆H₅O)(OH)(H₂O)₂] + H₂O", "known_error": "We found too few measured constants of this sort to check it. As a rough guide, this is the check of our binding constants. Against 553 binding constants that were measured, or follow from measured constants, ωB97M-V's values with no outer waters were 9.3 powers of ten off on average (185% of their mean size), with a mean error of +9.3.", "log₁₀ K of exchange": {"ωB97M-V": -2.1, "PBE0-D3(BJ)": -1.5, "r²SCAN-D4": -1.9, "LC-ωPBE-D3(BJ)": -1.5, "CCSD(T)": -1.5}, "agreement": "The 5 methods agree in sign, and span 0.6, or 29% of ωB97M-V's value. They share the structures and the model of the water, whose errors aren't in that spread.", "in_another_continuum": {"ωB97M-V in C-PCM": -2.3}}], "free_energy's_parts_kJ_per_mol": {"ωB97M-V energy in a vacuum": -31.8, "ωB97M-V SMD solvation": 20.7, "B3LYP-D4 nuclear motion, with spin and symmetry": 22.9, "total with no outer waters": 11.8, "ωB97M-V change to the model with outer waters": -20.3, "total with 12 outer waters": -8.5}, "species": [{"species": "[WO₂(OH)₂(H₂O)₂]", "spin": "singlet", "coordination_number": 6, "shape": "distorted octahedral", "opposite_each_other": ["H₂O and O", "H₂O and O"], "bonds_to_the_centre": [{"donor": "O", "B3LYP-D4_lengths_Å": [1.736, 1.736], "ωB97M-V_bond_orders": [1.66, 1.66]}, {"donor": "OH", "B3LYP-D4_lengths_Å": [1.942, 1.942], "ωB97M-V_bond_orders": [0.75, 0.75]}, {"donor": "H₂O", "B3LYP-D4_lengths_Å": [2.368, 2.371], "ωB97M-V_bond_orders": [0.2, 0.2]}], "ωB97M-V_charges_e": {"W": 2.06, "O, on average": -0.73, "OH, on average": -0.44, "H₂O, on average": 0.14}, "most_positive_proton": {"on": "O", "ωB97M-V_charge_e": 0.435, "B3LYP-D4_bond_length_Å": 0.972}, "ωB97M-V_levels_eV": {"highest filled": -10.735, "lowest empty": 0.649}, "ωB97M-V_dipole_D": 15.81, "ωB97M-V_SMD_solvation_energy_kJ_per_mol": -199.1, "CCSD_T1_diagnostic": 0.0209, "B3LYP-D4_zero_point_energy_kJ_per_mol": 213.3, "symmetry_number": 2, "searched": {"relaxations by the learned potential": 264, "constitutions ranked by DFT": 16, "forms that DFT began to relax": 6}, "other_forms": [{"form": "[WO₂(OH)₂(H₂O)]", "spin": "singlet", "shape": "trigonal bipyramidal", "donors": {"O": 2, "OH": 2, "H₂O": 1}, "free_energy_above_it_with_no_outer_waters_kJ_per_mol": {"ωB97M-V": 1.0, "PBE0-D3(BJ)": -3.0, "r²SCAN-D4": 3.3, "LC-ωPBE-D3(BJ)": -0.4}}, {"form": "[WO₂(OH)₂]", "spin": "singlet", "shape": "tetrahedral", "donors": {"O": 2, "OH": 2}, "free_energy_above_it_with_no_outer_waters_kJ_per_mol": {"ωB97M-V": 2.8, "PBE0-D3(BJ)": -4.5, "r²SCAN-D4": 8.2, "LC-ωPBE-D3(BJ)": -1.0}}], "its_clusters_with_outer_waters": [{"hydrogen_bonds_given_to_the_outer_waters": 6, "hydrogen_bonds_taken_from_them": 5, "ωB97M-V_charge_on_them_e": 0.2, "B3LYP-D4_bonds_to_the_centre_Å": {"O": [1.749, 1.761], "OH": [1.928, 1.93], "H₂O": [2.247, 2.318]}, "ωB97M-V_chemical_potential_less_that_with_no_outer_waters_kJ_per_mol": -12.8}, {"hydrogen_bonds_given_to_the_outer_waters": 4, "hydrogen_bonds_taken_from_them": 5, "ωB97M-V_charge_on_them_e": 0.04, "B3LYP-D4_bonds_to_the_centre_Å": {"O": [1.741, 1.744], "OH": [1.932, 1.949], "H₂O": [2.291, 2.396]}, "ωB97M-V_chemical_potential_less_that_with_no_outer_waters_kJ_per_mol": 10.9}, {"hydrogen_bonds_given_to_the_outer_waters": 6, "hydrogen_bonds_taken_from_them": 6, "ωB97M-V_charge_on_them_e": 0.17, "B3LYP-D4_bonds_to_the_centre_Å": {"O": [1.741, 1.758], "OH": [1.93, 1.941], "H₂O": [2.297, 2.316]}, "ωB97M-V_chemical_potential_less_that_with_no_outer_waters_kJ_per_mol": -12.2}]}, {"species": "C₆H₆O", "spin": "singlet", "most_positive_proton": {"on": "O", "ωB97M-V_charge_e": 0.419, "B3LYP-D4_bond_length_Å": 0.97}, "ωB97M-V_most_negative_donor's_charge_e": -0.57, "ωB97M-V_levels_eV": {"highest filled": -8.625, "lowest empty": 1.173}, "ωB97M-V_dipole_D": 1.96, "ωB97M-V_SMD_solvation_energy_kJ_per_mol": -23.2, "CCSD_T1_diagnostic": 0.0111, "B3LYP-D4_zero_point_energy_kJ_per_mol": 273.9, "symmetry_number": 1, "searched": {"relaxations by the learned potential": 132, "constitutions ranked by DFT": 1, "forms that DFT began to relax": 1}, "its_clusters_with_outer_waters": [{"hydrogen_bonds_given_to_the_outer_waters": 1, "hydrogen_bonds_taken_from_them": 2, "ωB97M-V_charge_on_them_e": 0.02, "ωB97M-V_chemical_potential_less_that_with_no_outer_waters_kJ_per_mol": 15.0}, {"hydrogen_bonds_given_to_the_outer_waters": 1, "hydrogen_bonds_taken_from_them": 2, "ωB97M-V_charge_on_them_e": 0.0, "ωB97M-V_chemical_potential_less_that_with_no_outer_waters_kJ_per_mol": 13.9}, {"hydrogen_bonds_given_to_the_outer_waters": 1, "hydrogen_bonds_taken_from_them": 2, "ωB97M-V_charge_on_them_e": 0.0, "ωB97M-V_chemical_potential_less_that_with_no_outer_waters_kJ_per_mol": 15.1}]}, {"species": "[WO₂(C₆H₅O)(OH)(H₂O)₂]", "spin": "singlet", "coordination_number": 6, "shape": "distorted octahedral", "opposite_each_other": ["H₂O and O", "H₂O and O", "OH and phenolic O of C₆H₅O"], "bonds_to_the_centre": [{"donor": "phenolic O of C₆H₅O", "B3LYP-D4_lengths_Å": [1.941], "ωB97M-V_bond_orders": [0.69]}, {"donor": "O", "B3LYP-D4_lengths_Å": [1.736, 1.739], "ωB97M-V_bond_orders": [1.67, 1.63]}, {"donor": "OH", "B3LYP-D4_lengths_Å": [1.937], "ωB97M-V_bond_orders": [0.77]}, {"donor": "H₂O", "B3LYP-D4_lengths_Å": [2.337, 2.355], "ωB97M-V_bond_orders": [0.21, 0.2]}], "ωB97M-V_charges_e": {"W": 2.05, "C₆H₅O": -0.46, "O, on average": -0.72, "OH": -0.43, "H₂O, on average": 0.15}, "most_positive_proton": {"on": "O", "ωB97M-V_charge_e": 0.437, "B3LYP-D4_bond_length_Å": 0.971}, "ωB97M-V_levels_eV": {"highest filled": -8.694, "lowest empty": 0.689}, "ωB97M-V_dipole_D": 15.31, "ωB97M-V_SMD_solvation_energy_kJ_per_mol": -170.8, "CCSD_T1_diagnostic": 0.0184, "B3LYP-D4_zero_point_energy_kJ_per_mol": 429.3, "symmetry_number": 1, "searched": {"relaxations by the learned potential": 176, "constitutions ranked by DFT": 16, "forms that DFT began to relax": 9}, "other_forms": [{"form": "[WO₂(C₆H₅O)(OH)(H₂O)]", "spin": "singlet", "shape": "trigonal bipyramidal", "donors": {"phenolic O of C₆H₅O": 1, "OH": 1, "O": 2, "H₂O": 1}, "free_energy_above_it_with_no_outer_waters_kJ_per_mol": {"ωB97M-V": 4.1, "PBE0-D3(BJ)": 0.8, "r²SCAN-D4": 7.2, "LC-ωPBE-D3(BJ)": 2.6}}], "B3LYP-D4_harmonic_wavenumbers_cm⁻¹": "38 65 76 92 139 160 177 185 194 196 226 242 250 263 273 298 309 349 367 393 429 460 488 537 591 596 625 639 642 716 730 787 851 882 890 935 960 1002 1010 1025 1041 1090 1151 1165 1275 1312 1359 1475 1512 1574 1587 1632 1643 3177 3183 3192 3198 3203 3735 3753 3788 3808 3833", "B3LYP-D4_atoms_Å": "W 0.000 0.000 0.000; O 0.183 1.549 -1.155; C -0.486 2.681 -1.485; C -0.714 3.678 -0.522; C -1.391 4.845 -0.885; C -1.843 5.028 -2.197; C -1.610 4.031 -3.152; C -0.933 2.859 -2.803; H -0.359 3.527 0.499; H -1.567 5.619 -0.132; H -2.374 5.942 -2.474; H -1.957 4.164 -4.180; H -0.743 2.077 -3.541; O 0.269 0.761 1.540; O -0.950 -1.591 0.562; O -2.207 0.805 0.160; O 1.505 -0.776 -0.383; O -0.981 -0.723 -1.994; H -1.240 -0.054 -2.649; H -1.838 -1.461 0.932; H -2.293 1.692 0.549; H -2.717 0.832 -0.667; H -1.728 -1.339 -1.915", "its_clusters_with_outer_waters": [{"hydrogen_bonds_given_to_the_outer_waters": 5, "hydrogen_bonds_taken_from_them": 4, "ωB97M-V_charge_on_them_e": 0.18, "B3LYP-D4_bonds_to_the_centre_Å": {"phenolic O of C₆H₅O": [1.956], "O": [1.746, 1.758], "OH": [1.93], "H₂O": [2.219, 2.283]}, "ωB97M-V_chemical_potential_less_that_with_no_outer_waters_kJ_per_mol": -19.3}], "the_first_cluster's_B3LYP-D4_atoms_Å": "W 0.000 0.000 0.000; O 0.697 1.505 -1.038; C 0.270 2.726 -1.428; C -0.147 3.677 -0.480; C -0.573 4.939 -0.904; C -0.591 5.264 -2.267; C -0.163 4.317 -3.205; C 0.270 3.054 -2.792; H -0.138 3.416 0.579; H -0.892 5.675 -0.162; H -0.928 6.250 -2.593; H -0.164 4.563 -4.270; H 0.612 2.312 -3.516; O -0.333 0.888 1.465; O -1.101 -1.541 0.369; O -1.896 0.705 -0.911; O 1.551 -0.779 0.282; O 0.035 -0.892 -2.101; H -0.317 -0.305 -2.812; H -2.030 -1.392 0.686; H -2.413 1.521 -0.699; H -2.427 0.108 -1.509; H -0.483 -1.737 -2.222; O -5.322 -1.237 -0.789; H -5.953 -0.502 -0.783; H -4.772 -1.115 0.023; O -2.966 1.510 2.149; H -3.217 2.088 1.400; H -2.004 1.363 2.008; O 2.254 -3.302 -0.704; H 2.061 -2.391 -0.389; H 2.393 -3.205 -1.659; O -0.762 -3.907 -5.019; H -0.643 -3.027 -5.458; H 0.110 -4.329 -5.060; O -3.593 -1.006 1.334; H -3.446 -0.082 1.674; H -3.831 -1.536 2.110; O -3.312 2.920 -0.289; H -4.131 3.077 -0.786; H -2.738 3.681 -0.482; O 3.647 0.099 -1.446; H 2.946 -0.216 -0.839; H 3.214 0.803 -1.951; O -0.505 -1.417 -6.133; H -0.843 -0.759 -5.479; H -1.061 -1.303 -6.918; O -0.386 -4.129 -0.219; H 0.568 -3.984 -0.409; H -0.675 -3.246 0.112; O -3.238 -0.936 -2.524; H -4.063 -1.072 -1.996; H -2.732 -1.780 -2.478; O -1.473 -3.069 -2.521; H -1.134 -3.645 -1.796; H -1.197 -3.467 -3.383; O -1.350 0.299 -4.156; H -1.397 1.262 -4.256; H -2.193 0.030 -3.734"}], "run_times": ["a search by a learned potential (OrbMol-v2, with a cheap continuum), with single points by B3LYP-D4 in C-PCM water in PySCF, 3 runs (3 to 13 atoms): 18 to 106 s each on 8 vCPUs (AMD EPYC, Intel Xeon).", "relaxation of the likeliest forms by B3LYP-D4 in C-PCM water, in PySCF, 2 runs (13 to 23 atoms): 242 to 1,177 s each on 8 vCPUs (AMD EPYC).", "a search by a learned potential (OrbMol-v2, with a cheap continuum), with single points and forces by B3LYP-D4 in C-PCM water in PySCF, 2 runs (16 to 26 atoms): 152 to 719 s each on 8 vCPUs (AMD EPYC, Intel Xeon).", "relaxation of the likeliest forms by B3LYP-D4 in C-PCM water, in PySCF, 2 runs (3 to 13 atoms): 17 to 45 s each on 4 vCPUs (AMD EPYC).", "vibrations by B3LYP-D4 in C-PCM water, in PySCF, 4 runs (3 to 13 atoms): 5 to 254 s each on 4 vCPUs (AMD EPYC).", "def2-TZVPD single points in PySCF, in four functionals in SMD water, and in ωB97M-V also in C-PCM and a vacuum, 8 runs (3 to 23 atoms): 11 to 1,186 s each on 4 vCPUs (AMD EPYC).", "vibrations by B3LYP-D4 in C-PCM water, in PySCF, 3 runs (13 to 23 atoms): 216 to 1,028 s each on 16 vCPUs (AMD EPYC, Intel Xeon).", "a search for forms with more bound waters by a learned potential (OrbMol-v2, with a cheap continuum), with single points by B3LYP-D4 in C-PCM water in PySCF, 2 runs (16 to 26 atoms): 46 to 149 s each on 8 vCPUs (AMD EPYC).", "a search of outer waters by a learned potential (OrbMol-v2, with a cheap continuum), 7 runs (49 to 59 atoms): 500 to 1,088 s each on 32 vCPUs (AMD EPYC, Intel Xeon).", "relaxation with outer waters by B3LYP-D4 in C-PCM water, in PySCF, 11 runs (49 to 59 atoms): 419 to 2,189 s each on 16 vCPUs (AMD EPYC).", "a search of outer waters by a learned potential (OrbMol-v2, with a cheap continuum), with a closed-shell stand-in for the centre, 4 runs (49 to 59 atoms): 1,428 to 1,806 s each on 32 vCPUs (AMD EPYC).", "vibrations with outer waters by B3LYP-D4 in C-PCM water, in PySCF, 12 runs (49 to 59 atoms): 1,237 to 2,480 s each on 32 vCPUs (AMD EPYC, Intel Xeon).", "def2-TZVPD single points in PySCF, in three functionals in SMD water, 6 runs (49 atoms): 775 to 1,209 s each on 16 vCPUs (AMD EPYC, Intel Xeon).", "def2-TZVPD single points in PySCF, in three functionals in SMD water (59 atoms): 1,418 s on 32 vCPUs (AMD EPYC)."]}